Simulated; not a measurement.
{"film": "amorphous In–Ga–Zn oxide (In:Ga:Zn = 4:2:3)", "defect": "an oxygen vacancy", "method": "Plane-wave PAW DFT in VASP 6.6.1, with the potentials In_d, Ga_d_GW, Zn, O and H, at 450 eV, in a periodic amorphous cell of about 72 metal atoms, made self-consistent at the one k-point (¼, ¼, ¼). Each run begins with a rough one in PBEsol, which in a charged cell gives a BRMIX warning, as it starts from neutral atoms. Every run is a single point at a structure that r²SCAN relaxed in our DFT code, in a cell that a learned potential had quenched. A defect's structure is a minimum from a search about one site. It needn't be the lowest there, nor its charge the stable one. The cell has one defect for about 100 O, and a uniform background cancels any charge. Its O are matched to the perfect film's by the least movement, which also names any vacant site, and a distance from the defect is from the nearest of that site and its H. r²SCAN and LAK are meta-GGAs, and HSE06 is a screened hybrid. A shift is a core electron's binding energy, as XPS sees it, less its element's mean in the perfect cell. An initial-state shift has no hole, and is that of the depth of r²SCAN's 1s level, for the metals too. A shift with the hole comes from the cost in total energy of taking an electron from one atom's O 1s, In 3d, Ga 2p or Zn 2p shell and out of the cell, while the valence electrons relax, without spin, and the atoms and the other core electrons are held. That cost less the 1s level's depth is set against its mean over eight O, or two atoms of that metal, drawn at random from the perfect cell, and the difference is added to the initial-state shift. A defect's cell is aligned with the perfect one on the levels of the half of the atoms that lie furthest from the defect. The atoms described are any hydroxyl's O, the nearest metal to any H on metal and, where electrons are trapped, the nearby metal or pair of metals whose spheres gain most s electrons in r²SCAN. Beside an H, those must also match the metals that hold the electrons in our DFT code. If that leaves no O or no metal, the most changed one is added, which is that within 4 Å whose 1s level the defect moves most, up or down. In, Ga and Zn count as bonded to O within 2.65, 2.35 and 2.5 Å, and to H within 2.45, 2.2 and 2.25, and H to O within 1.3.", "film's_making": "The film is modelled by 6 cubic, periodic and stoichiometric cells of 168 atoms, with no surface and no hydrogen of their own. A learned potential cooled each from a melt, at 10 K/ps from 1,900 to 700 K, at no pressure. 2 more of this film's cells were dropped for beginning to crystallise. r²SCAN relaxed the cells to zero pressure, though a cube keeps a shear stress of about 1 GPa, and aged them: it put a vacancy (neutral, and +2) or a proton at each O, or a hydride beside each metal atom, relaxed, undid that and relaxed again, and kept any form that was over 0.04 eV lower with no O–O or metal–metal bond. A wider search can still find lower ones. A sputtered or ALD film isn't made so, and its structure may differ.", "known_errors": "An initial-state shift can have the wrong sign beside a defect: in our first 450 or so defects, r²SCAN's hole added 0.4 to 1.0 eV at a hydroxyl, and took 0.3 to 1.0 eV from a metal with trapped electrons, 0.2 ± 0.1 from a hydride's metal and 0.1 ± 0.2 from an O beside a vacancy. Beside a charged defect that was alone, with no free carriers, the shifts would be roughly 0.2 eV higher for each positive charge and lower for each negative one, which can be 100% of them, and that isn't added. The few drawn atoms leave the zero of the shifts with a hole unsure by about 0.04 eV, or 8% of a shift of 0.5 eV. In five defects' cells, a cutoff of 600 eV or four k-points moved r²SCAN's shifts by at most 0.01 eV, or 2% of their mean size. Between gases, such shifts were within about 5% of those of PySCF with all electrons, though each metal had only two or three gases. No larger cell was tried, and no second code has repeated a film.", "lab_check": "Against hydroxyls' measured O 1s shifts in eight crystalline hydroxides and oxyhydroxides, r²SCAN's were 14% (0.16 eV) off on average, mostly too small, which passes our bar of 25%. LAK's and HSE06's were 12% off. In amorphous InGaZnO₄, ZnGa₂O₄ and ZnAl₂O₄, seven separations of O 1s from a metal's line, less the same in that metal's own oxide, were 92% (0.23 eV) off in r²SCAN, which misses that bar, though the sources themselves scatter by 0.1 to 0.3 eV. The shifts of metal–metal bonds in GaSe and InSe had the right sign and were 33% too small, but are too few for a test. No shift at a vacancy or a hydride was checked.", "series": "XPS shifts: oxygen vacancies in amorphous In–Ga–Zn oxide (In:Ga:Zn = 4:2:3)", "cell": {"name": "cell 3, site 149", "atoms_with_no_defect": "In32 Ga16 Zn24 O96", "side_Å": 13.0, "film's_density_g/cm³": 6.04}, "charge": "0", "metals_about_the_vacant_site_in_the_perfect_film": "In3Zn", "atoms_within_4_Å_of_the_defect_or_described_below,_by_their_numbers_in_this_cell,_xyz_in_Å": "the vacant site: 0.00 0.00 0.00; Zn 69: -1.01 -1.46 0.00; In 17: 0.16 -0.15 -2.07; O 140: 1.29 1.86 0.89; In 3: -0.58 2.48 0.27; O 151: 0.50 2.03 -1.61; In 19: 1.76 0.23 2.04; O 108: -1.17 -1.92 1.89; Ga 37: 2.19 2.04 -0.75; O 137: 1.81 -1.87 1.82; O 157: 2.90 0.46 -1.28; O 158: -2.45 2.07 -0.59; O 92: -0.07 0.70 3.21; O 121: -3.11 -1.07 -0.12; Zn 55: -2.92 0.32 -1.54; Zn 60: -1.66 -0.37 2.94; O 126: -1.04 -3.24 -0.85; O 165: -1.85 -0.20 -3.06; O 97: 1.15 -2.02 -3.01; O 103: -3.19 0.55 2.26", "about_this_form": ["In r²SCAN this form's highest filled level lies 0.3 to 0.7 eV under the conduction edge. ", "The perfect film here is a lower form of the cell, to which the search for this defect led, though the drawn atoms are the first form's."], "atoms": [{"line": "O 1s of atom 140", "is": "the most changed O within 4 Å", "neighbours_(and_how_many_O_each_metal_has)": "Ga at 1.88 Å (4 O), In at 2.05 Å (5 O), In at 2.06 Å (5 O)", "from_the_defect_Å": 2.43, "in_the_perfect_film": "Ga at 1.86 Å (4 O), In at 2.10 Å (6 O), In at 2.11 Å (6 O)", "moved_from_there_Å": 0.34, "initial-state_shift_in_r²SCAN_eV": 0.09, "of_which_the_change_from_the_perfect_film_eV": 0.54, "shift_with_the_hole_eV": {"r²SCAN": -0.03, "LAK": -0.06, "HSE06": -0.02}}, {"line": "In 3d of atom 17", "is": "a metal with a share of the trapped electrons", "neighbours": "O at 2.24, 2.24, 2.26 and 2.32 Å; nearest metal Zn at 2.72 Å", "from_the_defect_Å": 2.08, "in_the_perfect_film": "O at 2.16, 2.18, 2.18, 2.19, 2.23 and 2.47 Å; nearest metal Ga at 3.10 Å", "moved_from_there_Å": 0.35, "s_electrons_gained_in_r²SCAN": 0.16, "initial-state_shift_in_r²SCAN_eV": 0.26, "of_which_the_change_from_the_perfect_film_eV": 0.19, "shift_with_the_hole_eV": {"r²SCAN": -0.4, "LAK": -0.37, "HSE06": -0.46}}, {"line": "Zn 2p of atom 69", "is": "a metal with a share of the trapped electrons", "neighbours": "O at 1.95, 1.98 and 2.13 Å; nearest metal In at 2.72 Å", "from_the_defect_Å": 1.77, "in_the_perfect_film": "O at 1.92, 1.93, 1.95 and 2.07 Å; nearest metal Zn at 3.04 Å", "moved_from_there_Å": 0.24, "s_electrons_gained_in_r²SCAN": 0.05, "initial-state_shift_in_r²SCAN_eV": 0.56, "of_which_the_change_from_the_perfect_film_eV": 0.89, "shift_with_the_hole_eV": {"r²SCAN": -0.16, "LAK": -0.21, "HSE06": -0.19}}], "other_atoms_within_4_Å": {"columns": "the atom (and its neighbours), its distance from the defect in Å, its initial-state shift in r²SCAN, and the change in that from the perfect film, in eV", "rows": ["In 3 (5 O, was 6 O) 2.56 0.10 0.30", "O 151 (In3Ga) 2.64 0.08 0.14", "In 19 (5 O, was 6 O) 2.70 0.04 0.17", "O 108 (In2Zn2) 2.93 -0.29 0.14", "Ga 37 (4 O) 3.09 -0.21 0.02", "O 137 (In3) 3.18 -0.08 0.18", "O 157 (Ga2Zn, was InGa2Zn) 3.20 -0.43 -0.28", "O 158 (In2GaZn) 3.26 0.61 0.17", "O 92 (In3Zn) 3.29 0.27 0.15", "O 121 (InGaZn2) 3.29 0.08 0.01", "Zn 55 (4 O) 3.32 0.01 0.12", "Zn 60 (4 O) 3.40 0.07 0.06", "O 126 (In2Zn) 3.51 -0.22 -0.06", "O 165 (In3Zn, was In2Zn) 3.58 -0.14 0.10", "O 97 (In2GaZn) 3.81 0.59 -0.09", "O 103 (InGaZn) 3.95 -0.27 0.06"]}, "initial-state_shifts_in_r²SCAN_of_the_cell's_95_O": {"mean_change_from_the_perfect_film_of_the_12_within_4_Å_eV": 0.09, "greatest_eV": {"here": 0.85, "at_the_same_sites_in_the_perfect_film": 0.77}, "number_over_+0.8_eV": {"here": 1, "at_the_same_sites_in_the_perfect_film": 0}}, "mean_seconds_for_one_hole_on_16_vCPUs,_with_the_last_two_starting_from_r²SCAN's_orbitals": {"the start in PBEsol": 283, "r²SCAN": 470, "LAK": 507, "HSE06": 2915}, "run_times": ["r²SCAN ground state, with core levels and field gradients, in VASP, 2 runs (167 to 168 atoms): 714 to 880 s each on 16 vCPUs (AMD EPYC).", "single points with a core hole in r²SCAN, then LAK, then HSE06, in VASP, 3 runs (167 atoms): 3,517 to 4,975 s each on 16 vCPUs (AMD EPYC, Intel Xeon).", "LAK ground state, with core levels and field gradients, in VASP (167 atoms): 790 s on 16 vCPUs (AMD EPYC).", "HSE06 ground state, with core levels and field gradients, in VASP (167 atoms): 3,792 s on 16 vCPUs (AMD EPYC)."]}